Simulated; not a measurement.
{"formula": "SnGe2O4", "space_group": "P4_2/mbc", "property": "electronic permittivity and Born charges", "method": {"name": "HSE06 perturbation theory, with the ions held, on the structure from r²SCAN", "program": "dft", "known_error": "In our tests of HSE06 on 19 crystals without moments, the electronic permittivity was typically 2% from the measured one, and at worst 35% too low."}, "notes": ["The indices and the reflectance, at normal incidence, hold well below the gap and above the vibrations, and the polarisability is by Clausius and Mossotti's relation. A single permittivity is a mean over directions, and the single index and the reflectance follow from the mean electronic permittivity. The principal indices are listed lowest first, and the birefringence is their spread.", "Tensors have x along a and y in the plane of a and b, and a Born tensor is that of the atom at its site's listed position, with a row for each direction of the field. An element's sites are numbered in the structure's order.", "The structure's stability wasn't tested in HSE06.", "The values leave out spin–orbit coupling.", "The remaining notes are on the crystal's structure and ground state.", "The gap in r²SCAN is typically 20 to 30% too narrow, by our tests."], "values": {"electronic_permittivity": 4.36, "refractive_index": 2.09, "principal_refractive_indices": [2.065, 2.065, 2.133], "birefringence": 0.068, "reflectance_below_the_gap": 0.124, "electronic_polarisability_Å3_per_formula_unit": 13.3, "electronic_permittivity_tensor": [[4.26, 0, 0], [0, 4.26, 0], [0, 0, 4.55]], "born_charges_e": [{"site": "Sn", "mean": 4.15, "tensor": [[4.03, -0.23, 0], [-0.23, 4.03, 0], [0, 0, 4.39]]}, {"site": "Ge", "mean": 2.7, "tensor": [[2.78, -0.53, 0], [-0.59, 2.45, 0], [0, 0, 2.88]]}, {"site": "O1", "mean": -2.4, "tensor": [[-2.04, -0.25, 0.81], [-0.25, -2.04, -0.81], [1.07, -1.07, -3.12]]}, {"site": "O2", "mean": -2.38, "tensor": [[-3.51, -0.34, 0], [-0.73, -1.66, 0], [0, 0, -1.96]]}]}, "structure": {"cell": {"a": 8.339, "c": 6.073}, "sites": [["Sn", "4d", 0, 0.5, 0.25], ["Ge", "8h", 0.1585, 0.1711, 0], ["O", "8g", 0.3236, 0.8236, 0.25], ["O", "8h", 0.1082, 0.6269, 0]], "relaxed_in": "r²SCAN", "starting_structure": "a guess, made by putting other elements into another crystal's structure, and relaxing or resizing it with learned potentials"}, "ground_state": {"method": "r²SCAN", "program": "dft", "energy_above_hull_meV_per_atom": 142, "magnetic_order": "none"}, "run_times": {"this_property": ["HSE06 single point (28 atoms, 3×3×3 k-mesh): 55 s on 16 vCPUs (Intel Xeon).", "HSE06 DFPT permittivity and Born charges with their ground state (28 atoms, 3×3×3 k-mesh, further k-points of its own for the field's response): 3.3 min on 32 vCPUs (Intel Xeon).", "Together these used 2.0 vCPU-hours."]}}